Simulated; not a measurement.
{"formula": "Mg2GeO4", "space_group": "Fd-3m", "property": "point defect", "of": {"defect": "Cl on O's site"}, "method": {"name": "HSE06 supercell at one k-point, with the atoms held where r²SCAN left them after a search in PBEsol, and corrected for its size", "program": "VASP 6.6.1, with our DFT code for the band gap and the permittivities, and pydefect 0.10.1 for the correction", "known_error": "Twenty donors' levels were 0.13 eV from measured ones on average, but the eight deeper than 0.1 eV were 0.3 off and the worst 1.2."}, "notes": ["Charges from +1 to −1 were calculated, in a supercell of 84 atoms whose images lie 10.1 Å apart. There, at one mean-value k-point, away from Γ, VASP relaxed nine defect structures with PBEsol, and then, with r²SCAN, the best at each charge that the defect held. A relaxation stops, often at its first step in the second functional, once it is predicted to gain under 4 meV more in the first or 8 meV in the second, and that gain is counted. One that runs out of steps may have up to 50 meV left. The size correction (after Kumagai and Oba) uses a static permittivity of 8.0.", "Only the nearest neighbours are listed, so longer bonds may be left out.", "The remaining notes are on the crystal's structure and ground state.", "The measured crystal that matches it was made under high pressure, and may be only metastable at normal pressure.", "The gap in r²SCAN is typically 20 to 30% too narrow, by our tests."], "caution": "Some of these results are doubtful; see the notes after them.", "structure": {"origin_choice": 2, "cell": {"a": 8.248}, "sites": [["Mg", "16c", 0, 0, 0], ["Ge", "8b", 0.375, 0.375, 0.375], ["O", "32e", 0.2502, 0.2502, 0.2502]], "relaxed_in": "r²SCAN", "starting_structure": "a measured one from the Crystallography Open Database"}, "values": {"host_band_gap_eV": 5.22, "stable_charges": [1, -1], "further_charges_may_be_stable": true, "transition_levels": [{"charges": "+1/-1", "above_valence_band_eV": 4.33, "below_conduction_band_eV": 0.89}]}, "ground_state": {"method": "r²SCAN", "program": "our DFT code", "energy_above_hull_meV_per_atom": 0, "magnetic_order": "none"}, "notes_on_the_results": {"notes": ["VASP then ran HSE06 on three of the defect's structures and on the perfect cell, with the atoms held. Those are the states that were stable in r²SCAN or might become so, and the hybrid hasn't tested any other charge. The valence-band top is the perfect cell's highest level, moved by r²SCAN's step from its k-point to the true top, and the gap of 5.2 eV is HSE06's by our DFT code.", "As the Fermi level rises through the gap, the defect's charge goes from +1 to −1. (+1/−1) lies 4.33 eV above the valence-band top and 0.89 eV below the conduction-band bottom. It takes more than one electron at once, but there the charge 0 lies 0.05 eV higher, so near that a negative U isn't shown.", "Counting from the valence-band top, the study from r²SCAN's energies, in the same gap, has (+1/0) at 3.73 eV; (0/−1) unsettled at 4.90 eV. That study's energy at a charge of 0 isn't plain r²SCAN's, whose self-interaction tends to spread a carrier. The trapped electron's energy is taken from its orbital, as calculated in the same structure without that carrier. Not all of that study's levels are settled.", "At a charge of +1, it has 1 Ge at 2.21 Å and 3 Mg at 2.34 Å, where O had 1 Ge at 1.78 Å and 3 Mg at 2.06 Å. At a charge of −1, it has 3 Mg at 2.33 to 2.38 Å and 1 Ge at 2.61 Å, where O had 1 Ge at 1.78 Å and 3 Mg at 2.06 Å, and one Ge atom has moved 1.0 Å away from the defect's site.", "With self-interaction taken out, the study in r²SCAN traps an electron 1.49 eV from the conduction-band bottom, at a charge of 0. Methods can differ by half an eV or more on such a carrier, even on one structure.", "HSE06 often makes so wide a gap too narrow, by a few tenths of an eV or, in the widest, by over 2 eV, so levels may lie further from one edge or both than is given, and one just inside the true gap may be missed.", "The remaining notes are on the crystal's structure and ground state.", "Learned potentials relaxed some other structures of this formula and put them higher, and DFT didn't calculate them, so one may still be lower."]}, "run_times": {"this_property": ["Our DFT code, r²SCAN single point (14 atoms, 4×4×4 k-mesh): 2 s on 4 vCPUs (AMD EPYC).", "Our DFT code, HSE06 single point (14 atoms, 4×4×4 k-mesh): 8 s on 16 vCPUs (AMD EPYC).", "Our DFT code, r²SCAN single point with band energies (14 atoms, 5×5×5 k-mesh, bands at 4 k-points): 2 s on 4 vCPUs (AMD EPYC).", "Our DFT code, r²SCAN DFPT Γ-point phonons, permittivity and Born charges with their ground state (14 atoms, 4×4×4 k-mesh, 4×4×4 k-mesh for the field's response in a reduced basis): 1.7 min on 16 vCPUs (Intel Xeon).", "pydefect, finite-size charge corrections, 13 runs: 2 s each on 4 vCPUs, summing to 26 s.", "Its runs, timed or not, include those on the perfect crystal, and the semilocal search for the defect's structures."]}}